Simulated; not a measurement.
{"formula": "Mg4NiIn", "space_group": "C2/c", "property": "optical response and colour of a metal", "method": {"name": "r²SCAN", "program": "dft", "known_error": "In our tests on 21 metals, its reflectance near 633 nm missed the measured one by 4 percentage points in the median, but by 19 to 28 in copper, TiN and AuAl₂, and in an earlier test by 38 in VN."}, "notes": ["The spectrum is that of independent particles, without local fields or spin–orbit coupling. The free electrons' damping isn't calculated, but taken as 0.1 eV. The transitions between bands are smeared by 0.1 eV, and their lifetimes, which would smooth peaks and dips, are left out.", "A reflectance is a flat surface's at normal incidence, and the colour is that of its mirror reflection in daylight. They and ε are means over polarisations. The film is free-standing and has that mean ε, and the sunlight is AM1.5G. The sphere is far smaller than the wavelength, and a value for a range is a mean over photon energy. The dip is the lowest clear local minimum from 390 to 750 nm, and its place is only rough.", "The lowest plasmon is taken as the first energy at which ε₁ rises through zero with an ε₂ under 2, or under 5 if that zero is sharp. The strongest peak of energy loss can lie far higher. Over 8 eV ε₁ often grazes zero, so the plasmon can be many eV wide, and another zero could have counted. Its energy hasn't been tested against measurement."], "caution": "The crystal's structure or ground state is in some doubt; see the notes after the results.", "values": {"unscreened_plasma_energy_of_free_electrons_eV": 4.69, "least_unscreened_plasma_energy_over_polarisations_eV": 4.16, "polarisation_of_plasmon_and_onset": "in the direction in which the crystal conducts best", "lowest_plasmon_eV": 11.27, "interband_onset_eV": null, "reflectance_percent": {"450 nm": 73, "550 nm": 71, "633 nm": 70, "650 nm": 71}, "permittivity_at_633_nm": {"ε1": -15, "ε2": 22}, "dip_in_reflectance": {"wavelength_nm": 600, "reflectance_percent": 70}, "interband_ε2": {"0.5 eV": 100, "0.75 eV": 78, "1 eV": 58, "1.25 eV": 37, "1.5 eV": 30, "2 eV": 22, "3 eV": 9.3, "5 eV": 2.1}, "plasmonic_quality_−ε1/ε2_at_633_nm": 0.67, "colour_CIELAB": {"L*": 87, "a*": 0, "b*": -2, "C*": 2}, "sunlight_absorbed_by_an_opaque_piece_percent": 26, "daylight_through_a_10_nm_film_percent": 18, "width_of_hyperbolic_range_eV": 0.0, "absorption_of_a_small_sphere_in_water_um2_per_um3": {"400 to 700 nm": 12, "700 to 1350 nm": 3.2}, "mean_interband_ε2_from_800_to_2500_nm": 57}, "structure": {"cell": {"a": 8.023, "b": 12.422, "c": 5.194, "beta": 109.35}, "sites": [["Mg", "8f", 0.1095, 0.1677, 0.0582], ["Mg", "8f", 0.221, 0.4234, 0.3556], ["Ni", "4e", 0, 0.0022, 0.25], ["In", "4e", 0, 0.6293, 0.25]], "relaxed_in": "r²SCAN", "starting_structure": "a calculated one from the Alexandria database"}, "ground_state": {"method": "r²SCAN", "program": "dft", "energy_above_hull_meV_per_atom": 14, "magnetic_order": "none"}, "notes_on_the_results": {"notes": ["The free electrons' plasma energy is 4.69 eV (5.1 along b, 4.7 nearly perpendicular to the bc plane and 4.2 at 5° from c). The plasmon is given for light polarised in the direction in which the crystal conducts best. With the transitions between bands, the lowest plasmon lies at 11.27 eV, where that polarisation's ε₁ rises through zero and ε₂, with the free electrons' part, is 0.36.", "For light polarised in the direction in which the crystal conducts best, the ε₂ of the transitions between bands is already over 1 at 0.3 eV, the lowest energy that is looked at, so no onset is given. A clear window, in which it stays under 1 just above the plasmon, is looked for only where the plasmon lies under 5 eV.", "At 633 nm, depending on the polarisation, the reflectance runs from 69 to 72%, a contrast of 4 points by the unrounded values.", "The absorption of a small sphere of it in water has no strong, clear peak between 0.5 and 5 eV, but rises to 200 μm² per μm³ by 5 eV. The sphere's plasmon needs ε₁ near −3.5 and a small ε₂.", "The remaining notes are on the crystal's structure and ground state.", "The crystal lies 14 meV per atom above another structure of this formula, one from Alexandria in space group Immm."]}, "run_times": {"this_property": ["r²SCAN single point with independent-particle optics (12 atoms, 270 k-points, 135-point k-mesh for the optics, 153 bands, k·p interpolation between the k-points): 99 s on 16 vCPUs (Intel Xeon)."]}}